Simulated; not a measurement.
{"material": "amorphous Si₈₉Sr₁₁ oxide", "family": "silicate glasses and oxynitrides", "design": {"base": "Si", "second": "Sr", "second_percent": 11, "third": null, "third_percent": 0, "fourth": null, "fourth_percent": 0, "nitrogen": 0}, "nominal_atomic_percent": {"O": 65.4, "Si": 30.8, "Sr": 3.81}, "method": "One cell of this glass, which learned potentials quenched from the melt and DFT then relaxed. One cell's values scatter about the glass's. Springs kept the hot anions from pairing. So fast a quench leaves more disorder than a real glass has, and the composition may really crystallise or unmix. VASP then calculated the cells in r²SCAN+rVV10 at one k-point, without spin. A cell counts as relaxed if no force is over 0.15 eV/Å. A learned potential proposes how the ions follow a strain or a field, and directions in which it slides are pinned. That can leave one cell's modulus a fifth too high. The moduli are Voigt's averages, an upper bound. Neighbours are counted within 1.32 times the cation's usual distance to its three nearest anions, and their means are over the cations. The mean bond length averages each kind of bond's median. The formation energy is from the elements' crystals and molecules, whose runs had their own cutoff and k-meshes, with no correction. The electrons' responses are plain r²SCAN's. The spectrum is of independent electrons on a finer mesh, with the empty bands raised by HSE06's shift. Tauc's line is fitted where α is 30,000 to 200,000 per cm, and no gap is given where it ends well below the cells' lowest transitions. The index is at 633 nm, from ε∞ in a finite field, with that spectrum's dispersion.", "check_against_measurements": {"summary": "Against measurements on dense films and bulk glasses of oxides and oxynitrides, this method's mean error, and its root-mean-square error in a change, were: density 1% low and 5% (45 cases); Young's modulus 18% low and 21% (29 cases); index 1% high and 3% (34 cases); dielectric constant κ 3% low and 37% (76 cases); Tauc gap 13% low and 23% (31 cases, and 1 with no value). Over amorphous materials of all sorts, they were 1% high and 2% for 50 bond lengths, and 1% high and 13% for 53 coordination numbers. No formation energy or thermal conductivity was compared.", "properties": {"density": {"bar": "met", "least_change_taken_as_resolved": "12%"}, "Young's modulus": {"bar": "missed, with an error in a change of 21% (23% among films), against a bar of 11% and 64% for predicting no change", "least_change_taken_as_resolved": "26%"}, "refractive index": {"bar": "missed, with an error in a change of 4.1% among films, against a bar of 3.5% and 19% for predicting no change", "least_change_taken_as_resolved": "7%"}, "dielectric constant κ": {"bar": "missed, with an error in a change of 37% (45% among films), against a bar of 15% and 90% for predicting no change", "least_change_taken_as_resolved": "57%"}, "Tauc gap": {"bar": "missed, with an error in a change of 23%, against a bar of 9% and 39% for predicting no change", "least_change_taken_as_resolved": "26%"}, "mean bond length": {"bar": "missed, with an error in a change of 2.7% among films, against a bar of 2% and 22% for predicting no change", "least_change_taken_as_resolved": "4%"}, "mean coordination number": {"bar": "missed, with an error in a change of 13% (15% among films), against a bar of 10% and 69% for predicting no change", "least_change_taken_as_resolved": "17%"}}}, "atoms_in_the_cell": {"O": 66, "Si": 31, "Sr": 4}, "density_g_per_cm3": 2.405, "youngs_modulus_gpa": 55.834, "mean_coordination": 4.171, "mean_bond_length_angstrom": 1.762, "formation_energy_ev_per_atom": -3.001, "static_dielectric_constant": 4.616, "refractive_index": 1.48, "tauc_gap_ev": 7.145, "bulk_modulus_gpa": 35.63, "shear_modulus_gpa": 22.535, "electronic_dielectric_constant": 2.164, "hse06_gap_between_levels_at_gamma_ev": 5.648, "failures": [], "structure_from_the_learned_potential": {"cubic_cell_side_angstrom": 11.643, "positions_angstrom": {"O": [[11.157, 10.482, 6.057], [8.194, 6.004, 4.143], [7.325, 3.548, 1.008], [9.924, 2.992, 0.927], [11.166, 2.222, 8.96], [9.59, 7.845, 1.892], [10.624, 6.553, 11.385], [5.724, 5.447, 11.508], [4.702, 1.171, 2.835], [3.92, 2.708, 0.778], [2.152, 5.094, 3.624], [4.57, 1.936, 7.554], [10.281, 5.333, 2.055], [7.852, 10.861, 0.353], [6.704, 8.015, 3.29], [8.375, 9.594, 9.397], [6.376, 5.584, 2.3], [1.391, 0.341, 9.124], [6.231, 0.471, 6.217], [7.125, 10.666, 2.91], [5.599, 5.954, 4.669], [4.884, 3.306, 4.363], [4.717, 7.748, 0.892], [6.796, 11.614, 9.629], [2.553, 9.193, 1.396], [3.266, 6.25, 8.044], [4.668, 4.595, 6.605], [8.326, 7.087, 8.991], [4.324, 4.047, 9.087], [5.845, 0.804, 0.42], [3.799, 0.988, 5.286], [1.294, 6.876, 1.764], [10.65, 8.287, 9.37], [8.31, 1.191, 1.961], [7.875, 4.408, 8.704], [5.872, 6.204, 8.341], [9.629, 10.478, 2.287], [9.844, 8.856, 4.383], [9.933, 3.171, 3.566], [3.489, 5.492, 1.355], [3.405, 7.416, 3.158], [2.508, 2.455, 3.617], [4.746, 9.672, 2.758], [7.122, 4.004, 5.517], [0.566, 8.587, 11.496], [2.086, 2.722, 8.402], [6.751, 9.906, 7.484], [8.502, 10.714, 5.668], [3.501, 6.507, 10.571], [3.827, 1.673, 10.022], [0.145, 9.113, 2.492], [7.879, 6.194, 6.694], [0.533, 3.518, 2.278], [8.133, 1.679, 11.038], [8.241, 6.004, 0.515], [6.023, 9.754, 5.092], [2.739, 8.564, 8.962], [9.42, 8.684, 7.064], [3.241, 0.454, 0.535], [0.477, 3.475, 4.937], [1.046, 6.648, 9.706], [9.743, 4.519, 5.777], [4.0, 10.96, 7.343], [5.519, 9.307, 9.618], [10.26, 1.973, 6.059], [1.454, 2.315, 10.968]], "Si": [[9.831, 9.695, 5.824], [6.949, 5.119, 0.873], [0.986, 1.866, 9.405], [10.576, 3.759, 2.196], [6.733, 6.44, 3.596], [4.544, 1.24, 1.25], [2.565, 6.164, 2.5], [6.177, 9.523, 3.494], [5.564, 4.433, 5.289], [8.261, 11.205, 1.899], [7.532, 5.873, 8.27], [2.582, 7.044, 9.343], [6.967, 10.675, 6.084], [10.197, 9.047, 2.819], [9.696, 6.458, 1.054], [3.677, 2.616, 8.699], [3.882, 8.525, 2.045], [4.38, 6.279, 0.234], [4.632, 0.591, 6.65], [10.487, 3.208, 5.116], [11.535, 7.511, 10.456], [3.995, 2.002, 4.049], [8.296, 5.173, 5.539], [9.209, 8.404, 8.65], [2.936, 1.904, 11.379], [8.438, 2.384, 0.849], [4.57, 5.268, 8.071], [1.422, 3.644, 3.629], [7.123, 0.392, 11.145], [1.098, 8.455, 1.374], [6.829, 10.022, 9.127]], "Sr": [[0.633, 0.692, 6.698], [3.282, 10.65, 9.855], [4.59, 8.569, 7.366], [8.988, 2.427, 8.22]]}}, "structure_relaxed_by_dft": {"cubic_cell_side_angstrom": 11.629, "positions_angstrom": {"O": [[11.143, 10.437, 6.087], [8.17, 5.982, 4.118], [7.307, 3.546, 1.007], [9.905, 2.983, 0.905], [11.169, 2.239, 8.938], [9.604, 7.835, 1.889], [10.611, 6.537, 11.367], [5.735, 5.454, 11.443], [4.693, 1.133, 2.866], [3.916, 2.703, 0.825], [2.185, 5.063, 3.568], [4.62, 1.964, 7.581], [10.283, 5.314, 2.054], [7.837, 10.834, 0.363], [6.691, 8.01, 3.288], [8.349, 9.571, 9.39], [6.335, 5.586, 2.274], [1.39, 0.342, 9.156], [6.25, 0.474, 6.236], [7.136, 10.652, 2.928], [5.578, 5.945, 4.653], [4.866, 3.299, 4.352], [4.764, 7.76, 0.861], [6.735, 11.56, 9.64], [2.569, 9.173, 1.362], [3.239, 6.254, 8.01], [4.65, 4.584, 6.6], [8.314, 7.061, 8.992], [4.309, 4.077, 9.1], [5.823, 0.779, 0.449], [3.812, 0.993, 5.327], [1.288, 6.868, 1.753], [10.634, 8.282, 9.359], [8.3, 1.191, 1.958], [7.815, 4.401, 8.687], [5.847, 6.222, 8.315], [9.635, 10.469, 2.288], [9.847, 8.83, 4.379], [9.92, 3.15, 3.55], [3.487, 5.502, 1.272], [3.432, 7.386, 3.102], [2.495, 2.419, 3.631], [4.744, 9.673, 2.741], [7.103, 3.997, 5.51], [0.553, 8.589, 11.482], [2.109, 2.706, 8.389], [6.726, 9.875, 7.486], [8.489, 10.668, 5.669], [3.521, 6.577, 10.511], [3.839, 1.69, 10.039], [0.171, 9.114, 2.499], [7.859, 6.194, 6.679], [0.541, 3.479, 2.252], [8.097, 1.666, 11.021], [8.234, 5.998, 0.529], [5.995, 9.75, 5.093], [2.684, 8.588, 8.896], [9.395, 8.643, 7.058], [3.216, 0.454, 0.554], [0.472, 3.516, 4.91], [1.043, 6.641, 9.698], [9.722, 4.51, 5.764], [4.029, 10.975, 7.401], [5.486, 9.237, 9.607], [10.266, 1.969, 6.051], [1.463, 2.355, 10.962]], "Si": [[9.815, 9.654, 5.825], [6.931, 5.117, 0.854], [0.998, 1.878, 9.405], [10.569, 3.736, 2.179], [6.707, 6.43, 3.576], [4.526, 1.22, 1.281], [2.577, 6.143, 2.447], [6.167, 9.519, 3.495], [5.542, 4.426, 5.279], [8.259, 11.189, 1.904], [7.497, 5.873, 8.254], [2.562, 7.066, 9.298], [6.954, 10.649, 6.092], [10.204, 9.036, 2.818], [9.693, 6.443, 1.059], [3.698, 2.628, 8.712], [3.905, 8.517, 2.011], [4.401, 6.305, 0.179], [4.658, 0.612, 6.685], [10.48, 3.207, 5.099], [11.517, 7.503, 10.446], [3.985, 1.982, 4.067], [8.276, 5.167, 5.524], [9.187, 8.381, 8.646], [2.933, 1.916, 11.391], [8.413, 2.379, 0.841], [4.547, 5.279, 8.054], [1.43, 3.627, 3.604], [7.091, 0.375, 11.142], [1.106, 8.45, 1.368], [6.792, 9.975, 9.131]], "Sr": [[0.616, 0.666, 6.738], [3.282, 10.632, 9.869], [4.557, 8.576, 7.342], [8.998, 2.465, 8.192]]}}, "run_times": ["melt and quench on the learned potential PET-MAD-S 1.6 (with VASP's single points, to correct its pressure), 5 runs (101 atoms): 6,173 to 6,420 s each on 4 vCPUs (AMD EPYC).", "r²SCAN+rVV10 relaxation in VASP, 6 runs (99 to 101 atoms): 616 to 1,092 s each on 16 vCPUs (AMD EPYC, Intel Xeon).", "r²SCAN response to a field in VASP, 4 runs (99 to 101 atoms): 1,072 to 1,719 s each on 16 vCPUs (AMD EPYC, Intel Xeon).", "r²SCAN response to a field in VASP (again, by damped steps, as the Born charges had missed their sum rule), 3 runs (101 atoms): 1,184 to 2,770 s each on 16 vCPUs (AMD EPYC, Intel Xeon).", "r²SCAN+rVV10 force constants in VASP, 4 runs (99 to 101 atoms): 477 to 876 s each on 16 vCPUs (AMD EPYC, Intel Xeon).", "r²SCAN+rVV10 elastic constants in VASP, 6 runs (99 to 101 atoms): 767 to 1,868 s each on 16 vCPUs (AMD EPYC, Intel Xeon).", "HSE06 levels in VASP, 4 runs (99 to 101 atoms): 137 to 236 s each on 16 vCPUs (AMD EPYC, Intel Xeon).", "r²SCAN optical spectrum in VASP, 4 runs (99 to 101 atoms): 393 to 1,407 s each on 16 vCPUs (AMD EPYC, Intel Xeon).", "melt and quench on the learned potential PET-MAD-S 1.6 (99 atoms): 7,819 s on 4 vCPUs (AMD EPYC)."]}